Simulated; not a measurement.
{"material": "P4/nmm LaOBr(001) on Fm-3m Ir(100)", "what": "A dielectric film's permittivity, and the inverse capacitance of its ideal interface, calculated in r²SCAN+rVV10", "check_against_measurements": "The interface capacitance from this method failed its check against measurements, so it is only an ideal, abrupt interface's and shouldn't be taken for a real device's. On six measured capacitors it did worse than guessing, being about 60 m²/F too low for two of amorphous Al₂O₃, for which sapphire stood in, and from 7 too low to 9 too high for the others. The permittivities were far better than guessing, but also missed the bars that were set beforehand: the static one through a few crystals with soft modes, and the electronic one narrowly.", "cell": {"method": "Both lattices are from r²SCAN+rVV10 in VASP, and the electrode is strained to fit the film. This is the pair's smallest fit, whose faces needn't be those that would grow. The learned potential PET-MAD, with D3's dispersion, relaxed 32 placings and chose the endings and how the two lie. r²SCAN+rVV10 in our DFT code then relaxed the stack to 0.01 eV/Å, within any symmetry that it nearly had, and with the electrode's last 3 Å held where that potential left it. The DFT runs have no spin. It wasn't searched for unstable modes, and nothing tests whether the two would react.", "film": {"bulk_lattice_lengths_A": [4.143, 4.143, 7.401], "atoms": 60, "thickness_between_outer_atoms_A": 35.0, "plane_at_the_interface_before_relaxing": "2 Br"}, "electrode": {"bulk_lattice_lengths_A": [3.833, 3.833, 3.833], "atoms": 25, "thickness_between_outer_atoms_A": 7.8, "plane_at_the_interface_before_relaxing": "5 Ir", "strain_in_the_plane": "−3.3% and −3.3%"}, "shortest_distance_across": "2.63 Å, from the electrode's Ir to the film's Br"}, "definitions": "The permittivity is along the film's normal. For a film of thickness t, 1/C per area is t/(ε ε₀) plus this one interface's inverse capacitance, and a capacitor's other interface adds its own. t counts from where the film would begin if all its atoms had the density of its middle, and each Å by which that plane is moved into the film adds 11.29/ε m²/F. A negative value only means that the film acts thinner than t. The added oxide thickness is the same quantity in Å of SiO₂. The electrode's imperfect screening is included. A small part of that, the Fermi level's rise within its bands, was worked out from its levels outside the program. Here t counts from 1.39 Å above the electrode's highest atom. Our DFT code's own output counts t from the input's dielectric_boundary, midway between the two sides, and lacks that small part, so it prints another value.", "with_relaxed_ions": {"method": "r²SCAN+rVV10, on 5×5 k-points with 0.15 eV of Gaussian smearing. A charged sheet over the film draws in 3×10¹² electrons per cm², and the values come from a straight line through the potential's change in the film. The ions relax in its field, at 0 K, with the film free along its normal and in shear but clamped in its plane. Constant forces cancel those that the first relaxation left.", "program": "Our DFT code (PAW, 500 eV)", "known_error": "The permittivity was a median of 4% from measurements at room temperature, on 39 crystals, but four of the five measured above 30 came out 18 to 110% too high. The inverse capacitance failed its check, and in trials on about 40 stacks a thicker film, a tighter relaxation or an electrode's finer k-mesh moved it by up to 0.8 m²/F, but for one that then fell into another structure. Along one direction, this crystal's permittivity was 37% too high in a stack and 23% in the bulk.", "errors_from_the_lines_bend_and_any_leak_alone": {"permittivity": 0.03, "inverse_capacitance_m2_per_F": 0.06}, "static_permittivity": 11.1, "inverse_interface_capacitance_m2_per_F": -0.5, "added_oxide_thickness_A": -0.2}, "with_frozen_ions": {"method": "r²SCAN+rVV10, on 5×5 k-points with 0.15 eV of Gaussian smearing. A charged sheet over the film draws in 3×10¹² electrons per cm², and the values come from a straight line through the potential's change in the film. The ions are frozen.", "program": "Our DFT code (PAW, 500 eV)", "known_error": "The permittivity was 5% too high on average, against 36 measured crystals. This inverse capacitance wasn't compared with measurements. A k-mesh twice as fine moved it by up to 0.3 m²/F on ten electrodes. VASP repeated it within 0.5 on five of the six stacks that had a value in both codes.", "errors_from_the_lines_bend_and_any_leak_alone": {"permittivity": 0.002, "inverse_capacitance_m2_per_F": 0.03}, "electronic_permittivity": 4.27, "inverse_interface_capacitance_m2_per_F": -1.7, "added_oxide_thickness_A": -0.6}, "bulk_crystal": {"method": "The dielectric response of the film's bulk crystal in r²SCAN+rVV10, along the film's normal, at 0 K and in a fixed cell", "program": "our DFT code", "known_error": "Against measurements, the electronic value was 5% too high on average (41 crystals). The static one was a median of 5% off (43), but up to 60% too high where a mode is soft, and over three times too high in rutile.", "pressure_at_this_lattice_GPa": 0.1, "static_permittivity": 11.1, "electronic_permittivity": 4.27}, "structure": {"about": "As relaxed above. The first 60 atoms are the film's.", "cell_in_the_plane_A": [[4.143, 4.143], [-4.143, 4.143]], "symbols": "Br La O O La Br Br La O O La Br Br La O O La Br Br La O O La Br Br La O O La Br Br La O O La Br Br La O O La Br Br La O O La Br Br La O O La Br Br La O O La Br Ir Ir Ir Ir Ir Ir Ir Ir Ir Ir Ir Ir Ir Ir Ir Ir Ir Ir Ir Ir Ir Ir Ir Ir Ir", "positions_A": "-2.08 4.15 51.32; 0.00 2.08 49.73; -4.15 4.15 48.54; -2.08 6.23 48.54; -2.08 4.15 47.35; 0.00 2.08 45.85; -2.08 4.15 43.81; 0.00 2.08 42.32; 0.00 0.01 41.13; 2.07 2.08 41.13; -2.08 4.15 39.93; 0.00 2.08 38.44; -2.08 4.15 36.40; 0.00 2.08 34.91; 0.00 0.01 33.72; 2.07 2.08 33.72; -2.08 4.15 32.52; 0.00 2.08 31.03; -2.08 4.15 28.99; 0.00 2.08 27.50; 0.00 0.01 26.31; 2.07 2.08 26.31; -2.08 4.15 25.11; 0.00 2.09 23.62; -2.08 4.15 21.59; 0.00 2.08 20.10; 0.00 0.01 18.88; -2.08 6.23 18.93; -2.08 4.15 17.69; 0.11 2.14 16.30; 2.07 4.15 51.32; 0.00 6.23 49.73; 0.00 4.15 48.54; -2.08 2.08 48.54; 2.07 4.15 47.35; 0.00 6.23 45.85; 2.07 4.15 43.81; 0.00 6.23 42.32; 0.00 4.15 41.13; -2.08 2.08 41.13; 2.07 4.15 39.93; 0.00 6.23 38.44; 2.07 4.15 36.40; 0.00 6.23 34.91; 0.00 4.15 33.72; -2.08 2.08 33.72; 2.07 4.15 32.52; 0.00 6.23 31.03; 2.07 4.16 28.99; 0.00 6.23 27.50; 0.00 4.15 26.31; -2.08 2.08 26.31; 2.07 4.16 25.11; -0.01 6.22 23.62; 2.07 4.16 21.59; -0.01 6.23 20.10; 0.00 4.15 18.91; -2.08 2.08 18.87; 2.07 4.16 17.69; -0.12 6.17 16.30; -0.83 5.81 6.00; 0.00 4.15 7.90; -0.83 5.82 9.88; 0.00 4.15 11.86; -0.83 5.78 13.80; 1.65 4.98 6.00; 2.48 3.33 7.90; 1.65 4.98 9.88; 2.47 3.32 11.87; 1.69 4.98 13.74; -1.66 3.33 6.00; -0.83 1.67 7.90; -1.66 3.33 9.88; -0.83 1.67 11.86; -1.70 3.33 13.74; 0.82 2.50 6.00; -2.49 4.98 7.90; 0.82 2.49 9.88; -2.48 4.99 11.87; 0.82 2.53 13.80; 0.00 0.01 6.00; 0.82 6.64 7.90; 0.00 0.01 9.88; 0.82 6.64 11.86; 0.00 0.01 13.71"}, "run_times": ["structure search with the learned potential PET-MAD and D3 (85 atoms): 110 s on 16 vCPUs (AMD EPYC).", "r²SCAN+rVV10 relaxation of the stack in our DFT code (85 atoms): 366 s on 16 vCPUs (AMD EPYC).", "r²SCAN+rVV10 gating of the stack with frozen ions in our DFT code (85 atoms): 664 s on 16 vCPUs (AMD EPYC).", "r²SCAN+rVV10 gating of the stack with relaxed ions in our DFT code (85 atoms): 2,084 s on 32 vCPUs (AMD EPYC).", "r²SCAN+rVV10 dielectric response of the bulk crystal in our DFT code (6 atoms): 66 s on 16 vCPUs (Intel Xeon)."]}